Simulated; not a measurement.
{"formula": "Cs3Ce2ThTe6", "space_group": "C2/m", "property": "altermagnetism and spin splitting", "method": {"name": "r²SCAN+rVV10", "program": "dft", "known_error": "Its classing of a given order agreed with a second analysis for all 137 antiferromagnets in our tests, so it is as sure as the calculated order and structure."}, "notes": ["The values leave out spin–orbit coupling.", "The remaining notes are on the crystal's structure and ground state.", "r²SCAN leaves the 4f electron of trivalent Ce at the Fermi level, which can make an insulator a metal. A partly filled 4f shell has several states in r²SCAN, and a calculation can end in one that is up to 0.1 eV per atom above the lowest.", "r²SCAN+rVV10 can give a metal moments that are too large, or that the real one lacks, and can choose the wrong order."], "caution": "The crystal's structure or ground state is in some doubt; see the notes after the results.", "structure": {"cell": {"a": 8.049, "b": 13.929, "c": 9.291, "beta": 106.77}, "sites": [["Cs", "2a", 0, 0, 0], ["Cs", "4g", 0, 0.3305, 0], ["Ce", "4h", 0, 0.1663, 0.5], ["Th", "2d", 0, 0.5, 0.5], ["Te", "4i", 0.2411, 0, 0.7], ["Te", "8j", 0.229, 0.3368, 0.6985]], "relaxed_in": "r²SCAN+rVV10", "starting_structure": "a calculated one from the Alexandria database"}, "values": {"is_altermagnet": false, "largest_spin_moment_within_a_sphere_μB": 1.19}, "ground_state": {"method": "r²SCAN+rVV10", "program": "dft", "energy_above_hull_meV_per_atom": 6, "magnetic_order": "antiferromagnetic", "kind_of_order_is_decided_in_this_method": false}, "notes_on_the_results": {"notes": ["In the calculated order, spins are parallel out to 8.05 Å, and opposed in 4/7 of the Ce–Ce pairs at 9.29 Å and in all at 10.39 Å. The real crystal's pattern can be another.", "It isn't an altermagnet, since a translation takes one spin's atoms to the other's, which makes the two spins' bands the same at every k-point. None of the orders that were searched is one.", "The remaining notes are on the crystal's structure and ground state.", "The magnetic order is undecided, since the lowest states are too close to rank with confidence.", "The ground state's Fermi level lies about 0.3 eV above a gap of about 0.5 eV, with 2 electrons between them for every 24 atoms."]}}